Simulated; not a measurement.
{"formula": "Lu3TaO7", "space_group": "C222_1", "property": "quasiparticle band gap", "method": {"name": "G₀W₀ from r²SCAN with the DFT code's correction for the incomplete basis and the self-energy's off-diagonal terms, without phonons or spin–orbit coupling, but for the values that name the coupling", "program": "The DFT code, with the basis correction and the off-diagonal terms from", "known_error": "In our tests on 3 compounds of Lu, G₀W₀ from r²SCAN with the basis correction and the self-energy's diagonal alone was 0.5 eV (8%) wider than the one measured band gap, of 5.79 eV. It lay from 0 to 0.12 eV below the 2 measured optical gaps, which excitons can lower, and differed from them by 4% in the median. Spin–orbit coupling was included in 2 of those tests. This record also has the off-diagonal terms, which usually narrow the gaps of Lu's oxides. With them and with spin–orbit coupling, in one compound of Lu, G₀W₀ from r²SCAN was 0.1 eV (1%) wider than the one measured band gap, of 5.79 eV."}, "notes": ["For the gap with spin–orbit coupling, each band edge is moved as the coupling moves it in r²SCAN.", "r²SCAN puts lutetium's filled 4f level too high, so the change that the coupling makes there may be far too large.", "Excitons absorb light below this gap: by some tens of meV in a covalent semiconductor, by up to several tenths of an eV in an oxide, and by 1 to 4 eV where molecular ions or separate groups, such as NO₂⁻ or VO₄³⁻, hold them.", "Coordinates of k are in the reciprocal axes of the conventional cell."], "values": {"band_gap_eV": 5.69, "gap_type": "indirect", "valence_top_at": "zone-boundary point k = (0, 1, 0)", "conduction_bottom_at": "Γ", "least_direct_gap_eV": 5.8, "least_direct_gap_at": "zone-boundary point k = (0, 1, 0)", "numerical_error_eV": 0.25, "quasiparticle_weight_at_valence_top": 0.78, "quasiparticle_weight_at_conduction_bottom": 0.81, "gap_between_the_same_states_in_r²SCAN_eV": 3.82, "gap_between_the_same_states_with_bare_exchange_eV": null, "band_gap_with_spin_orbit_eV": 5.57, "least_direct_gap_with_spin_orbit_eV": 5.67}, "structure": {"cell": {"a": 7.437, "b": 10.325, "c": 7.306}, "sites": [["Lu", "4a", 0.0393, 0, 0], ["Lu", "8c", 0.2321, 0.2675, 0.7595], ["Ta", "4a", 0.5028, 0, 0], ["O", "4b", 0, 0.1291, 0.25], ["O", "4b", 0, 0.5727, 0.25], ["O", "4b", 0, 0.8596, 0.25], ["O", "8c", 0.1794, 0.3698, 0.0477], ["O", "8c", 0.2075, 0.3763, 0.475]], "relaxed_in": "r²SCAN", "starting_structure": "a calculated one from the Materials Project"}, "ground_state": {"method": "r²SCAN", "program": "dft", "energy_above_hull_meV_per_atom": 14, "band_gap_eV": 3.82, "band_gap_with_spin_orbit_eV": 3.69, "magnetic_order": "none"}, "notes_on_the_results": {"notes": ["On 27 k-points, with the screening and the empty bands cut off at 100 eV, G₀W₀'s gap is an unconverged 5.69 eV between the two states that form the edges with the basis correction, but before the bands mix. Extrapolating the mesh, from 8 and 27 points, changes that by 0.00 eV. The DFT code's own correction for the incomplete basis, taken from two further runs on that finer mesh, one without it and one with it and with the program's own choice of bands and screening cutoff, changes it by +0.21 eV. The self-energy's off-diagonal terms, which let the bands mix, are from one more run on that mesh, and change the gap by −0.22 eV. An edge lies between the mesh's points, where the correction is interpolated. The numerical error is about ±0.25 eV, mostly from the basis. The basis's share of that error isn't measured for this crystal, but is taken as 40% of the correction, and at least 0.25 eV. That of the mixing isn't estimated, and is left out.", "An edge lies at a k-point that only the coarser mesh has, so the gap with bare exchange isn't given.", "Where r²SCAN mixes Lu's filled 4f levels into the valence top, the off-diagonal terms can undo part of that and raise the top, though no second code has checked by how much.", "The weights Z, the gaps between the same states and any remark on the bands' order are for the states before they mix.", "The compact f levels of Lu converge very slowly with the basis in GW, so where they form a band edge, the gap rests on the DFT code's correction for that basis, and may be off by a few tenths of an eV. Its accuracy isn't established for Lu, where the error may be larger.", "The quasiparticle equation is linearised, but for the off-diagonal terms' effect, which is the difference between its roots with and without them. The weights Z are from the runs without the basis correction.", "The DFT code gives the quasiparticle levels and their correction for the basis, and our own scripts extrapolate them in k-points and interpolate them onto a denser mesh of k-points.", "The remaining notes are on the crystal's structure and ground state.", "Another structure of this formula, one built by analogy with a form of Er₃TaO₇, in space group P-1, lies 6 meV per atom below the crystal."]}, "run_times": {"this_property": ["G₀W₀@r²SCAN quasiparticle energies with their ground state (22 atoms, 8 k-points, 767 bands, 100 eV screening cutoff): 2.1 min on 4 vCPUs (AMD EPYC).", "G₀W₀@r²SCAN quasiparticle energies with their ground state (22 atoms, 3×3×3 k-mesh, 767 bands, 100 eV screening cutoff): 1.8 min on 16 vCPUs (Intel Xeon).", "r²SCAN single point with band energies, 2 runs (22 atoms, 36 k-points): 18 s (bands at 8 k-points) and 20 s (bands at 1 k-point) on 4 vCPUs.", "G₀W₀@r²SCAN quasiparticle energies without the basis correction, with their ground state (22 atoms, 3×3×3 k-mesh, 767 bands, 100 eV screening cutoff): 9.5 min on 4 vCPUs (Intel Xeon).", "G₀W₀@r²SCAN quasiparticle energies with the basis correction, with their ground state (22 atoms, 3×3×3 k-mesh, 592 bands, 100 eV screening cutoff): 11 min on 4 vCPUs (Intel Xeon).", "G₀W₀@r²SCAN quasiparticle energies with the basis correction and off-diagonal terms, with their ground state (22 atoms, 3×3×3 k-mesh, 592 bands, 100 eV screening cutoff): 10 min on 4 vCPUs (Intel Xeon).", "r²SCAN+SOC single point with band energies (22 atoms, 36 k-points, with a search for the band edges over many further k-points): 33 s on 16 vCPUs (AMD EPYC).", "Together these used 2.8 vCPU-hours."]}}